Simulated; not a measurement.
{"material": "amorphous Ga₀.₉Hf₀.₁O₁.₃₃N₀.₁₅ on Ge", "family": "amorphous insulators on silicon, germanium and other cubic channels", "design": {"channel": "Ge", "host": "Ga", "guest": "Hf", "share": 0.1, "nitrogen": 0.1}, "what": "one cell of amorphous Ga₀.₉Hf₀.₁O₁.₃₃N₀.₁₅", "formula": "Ga45Hf5N7O67", "method": "Quenched from the melt with the learned potential PET-MAD, which also gave the vibrations, and relaxed with its cell in r²SCAN (our DFT code). The gap with vibrations is from one snapshot, so its difference from the gap at rest is noisy. A gap is at Γ. It passes over one filled level for every 20 anions, and up to as many empty ones that are spread over fewer than ten atoms. The optical permittivity is from r²SCAN in VASP.", "check_against_measurements": {"summary": "This method failed its check, against internal photoemission from one group on 12 channels and photoemission from seven groups on silicon. Between channels, a change in the insulator's conduction edge over the channel's valence edge was 0.68 eV off (root mean square), where 0.5 was allowed and predicting no change gives 0.70. A change of insulator was 0.69 eV off for electrons, against 0.64, and 0.87 for holes, against 0.92. Without silica, both were about twice as far off as predicting no change. Against internal photoemission, the conduction edges of insulators other than silica lay 0.5 eV too low on silicon, on average, and 0.5 eV too high on germanium. Barriers for holes were 0.7 eV too high on average, and Al₂O₃'s and HfO₂'s on silicon 0.9 to 2.3 eV too high. Nine of the alloy channels weren't compared, SiGe among them. The channel's gap, which the barrier for electrons subtracts, is unchecked, as are the density, the permittivity and the bonds.", "properties": {}}, "caveats": ["By our own rule, a cell is partly crystallised if its cations' strongest Bragg peak is over half a perfect crystal's. Glassy ones have 0.15 to 0.4 of it, and some lie between.", "The hybrid's gaps of these glasses can miss those of real films by about 2 eV either way. Silica's is 9.9 eV against a measured 8.9 (Afanas'ev and Stesmans, 2000)."], "quench_ps": 14.4, "partly_crystallised": false, "density_g_cm3": 5.746, "optical_permittivity_zz": 3.787, "gap_ev": {"r2scan": 2.585, "hse06": 3.624, "dielectric_dependent_pbe0": 4.487, "dielectric_dependent_pbe0_with_vibrations": 4.158}, "cations": {"Ga": {"anions_around": 4.4, "median_bond_angstrom": 1.891}, "Hf": {"anions_around": 6.6, "median_bond_angstrom": 2.124}}, "largest_force_left_ev_angstrom": 0.027, "structure_from_learned_potential": {"lattice_angstrom": [[11.453, 0.0, 0.0], [0.0, 11.453, 0.0], [0.0, 0.0, 11.453]], "sites_fractional": [["O", 0.0722, 0.3743, 0.8821], ["O", 0.1492, 0.648, 0.3025], ["Hf", 0.1003, 0.9172, 0.8395], ["O", 0.6519, 0.1593, 0.7248], ["Ga", 0.4225, 0.8016, 0.2668], ["O", 0.354, 0.7719, 0.0123], ["O", 0.2559, 0.3966, 0.4979], ["Ga", 0.3517, 0.9309, 0.985], ["Ga", 0.0897, 0.0601, 0.0978], ["O", 0.2658, 0.9624, 0.85], ["O", 0.0473, 0.2937, 0.6108], ["O", 0.7289, 0.6291, 0.7593], ["Ga", 0.8161, 0.256, 0.4113], ["Ga", 0.0978, 0.1398, 0.6232], ["O", 0.7951, 0.0948, 0.3598], ["Ga", 0.5187, 0.7229, 0.997], ["O", 0.8946, 0.5678, 0.0094], ["Hf", 0.2714, 0.541, 0.3639], ["O", 0.8338, 0.414, 0.7806], ["Ga", 0.4464, 0.7202, 0.5231], ["O", 0.6092, 0.8376, 0.6181], ["O", 0.4904, 0.714, 0.8319], ["O", 0.0908, 0.5682, 0.5832], ["Ga", 0.8719, 0.8705, 0.2118], ["O", 0.6828, 0.4666, 0.9815], ["O", 0.5866, 0.0557, 0.2233], ["Ga", 0.7192, 0.3118, 0.0216], ["O", 0.6979, 0.5971, 0.4549], ["N", 0.9318, 0.7336, 0.1539], ["N", 0.5076, 0.9741, 0.9753], ["O", 0.2868, 0.3946, 0.2455], ["Ga", 0.1631, 0.4175, 0.0109], ["Ga", 0.0818, 0.4158, 0.5142], ["O", 0.7674, 0.8529, 0.3532], ["O", 0.8641, 0.4723, 0.2354], ["O", 0.6613, 0.3979, 0.6433], ["Ga", 0.9694, 0.9167, 0.5668], ["Ga", 0.4191, 0.5779, 0.7695], ["O", 0.2641, 0.5857, 0.8257], ["O", 0.1483, 0.2021, 0.0146], ["Ga", 0.6038, 0.9378, 0.0988], ["O", 0.5241, 0.39, 0.1575], ["Ga", 0.3066, 0.099, 0.7515], ["Hf", 0.0163, 0.5839, 0.2194], ["O", 0.3783, 0.1752, 0.1317], ["O", 0.3971, 0.195, 0.3567], ["Ga", 0.3069, 0.2212, 0.9948], ["O", 0.3776, 0.9568, 0.3068], ["Ga", 0.2219, 0.8019, 0.5596], ["O", 0.7396, 0.0235, 0.8597], ["Ga", 0.601, 0.7143, 0.7136], ["O", 0.489, 0.3067, 0.5451], ["Ga", 0.9321, 0.4523, 0.9004], ["Ga", 0.0181, 0.0998, 0.338], ["O", 0.3712, 0.8651, 0.564], ["O", 0.5861, 0.2552, 0.9595], ["O", 0.9164, 0.1895, 0.7614], ["N", 0.0027, 0.0328, 0.9549], ["O", 0.9467, 0.2512, 0.3118], ["Ga", 0.5028, 0.5497, 0.2133], ["Ga", 0.1314, 0.6208, 0.7336], ["O", 0.991, 0.6027, 0.8107], ["O", 0.9045, 0.418, 0.509], ["O", 0.6602, 0.6104, 0.2203], ["O", 0.9115, 0.758, 0.6131], ["Ga", 0.9051, 0.3318, 0.1675], ["Ga", 0.6746, 0.7165, 0.3472], ["O", 0.0964, 0.4429, 0.3551], ["N", 0.7706, 0.9624, 0.1089], ["O", 0.1477, 0.5727, 0.0574], ["Ga", 0.1447, 0.3156, 0.2618], ["Hf", 0.5555, 0.106, 0.866], ["O", 0.3719, 0.6513, 0.2511], ["Ga", 0.9686, 0.7184, 0.9951], ["Ga", 0.7278, 0.9803, 0.4602], ["Ga", 0.2916, 0.07, 0.225], ["N", 0.1519, 0.1508, 0.2557], ["O", 0.7005, 0.3695, 0.4007], ["O", 0.1534, 0.1505, 0.7784], ["O", 0.8186, 0.9775, 0.5948], ["Hf", 0.577, 0.4698, 0.5054], ["O", 0.5123, 0.4591, 0.8298], ["O", 0.9855, 0.9915, 0.222], ["Ga", 0.8719, 0.703, 0.7584], ["Ga", 0.3408, 0.2611, 0.505], ["O", 0.238, 0.9803, 0.0969], ["Ga", 0.6774, 0.4687, 0.7898], ["Ga", 0.7402, 0.6031, 0.07], ["O", 0.0815, 0.8252, 0.4799], ["O", 0.3218, 0.3817, 0.9937], ["O", 0.4564, 0.0391, 0.7266], ["Ga", 0.8179, 0.4988, 0.3936], ["O", 0.7552, 0.2501, 0.1685], ["N", 0.5828, 0.0568, 0.4956], ["O", 0.681, 0.7282, 0.9928], ["O", 0.1619, 0.7773, 0.7082], ["O", 0.2931, 0.6693, 0.4922], ["O", 0.024, 0.0648, 0.4917], ["O", 0.5353, 0.8059, 0.1558], ["O", 0.7912, 0.2155, 0.5656], ["Ga", 0.7984, 0.0866, 0.7192], ["Ga", 0.0359, 0.1986, 0.8831], ["Ga", 0.4987, 0.0626, 0.3569], ["O", 0.3873, 0.1814, 0.8664], ["Ga", 0.6229, 0.2286, 0.5876], ["O", 0.5272, 0.7727, 0.3927], ["O", 0.924, 0.6279, 0.3764], ["O", 0.061, 0.3898, 0.1411], ["O", 0.044, 0.9815, 0.6904], ["N", 0.5011, 0.6017, 0.6229], ["O", 0.2685, 0.1417, 0.5891], ["O", 0.8816, 0.3158, 0.0007], ["Ga", 0.4947, 0.4244, 0.9906], ["Ga", 0.8857, 0.3239, 0.6529], ["O", 0.9024, 0.8194, 0.8759], ["O", 0.4616, 0.4938, 0.3723], ["Ga", 0.2396, 0.672, 0.9747], ["Ga", 0.0028, 0.6803, 0.5004], ["Ga", 0.8484, 0.9667, 0.9597], ["Ga", 0.7431, 0.0965, 0.206], ["Ga", 0.4159, 0.3004, 0.2292], ["Ga", 0.5031, 0.9559, 0.6032], ["O", 0.115, 0.7734, 0.9449], ["O", 0.4723, 0.5758, 0.0499]]}, "structure_after_r2scan": {"lattice_angstrom": [[11.441, 0.006, 0.253], [0.006, 11.347, -0.197], [0.253, -0.197, 11.585]], "sites_fractional": [["O", 0.0688, 0.3721, 0.8848], ["O", 0.1531, 0.6464, 0.3075], ["Hf", 0.0992, 0.9137, 0.8351], ["O", 0.6501, 0.1556, 0.7245], ["Ga", 0.4225, 0.8007, 0.272], ["O", 0.3478, 0.7697, 0.009], ["O", 0.2552, 0.395, 0.4974], ["Ga", 0.3503, 0.9293, 0.9807], ["Ga", 0.0909, 0.0626, 0.096], ["O", 0.2611, 0.9644, 0.8534], ["O", 0.0491, 0.2937, 0.6111], ["O", 0.7288, 0.6291, 0.7548], ["Ga", 0.8218, 0.2585, 0.4166], ["Ga", 0.1023, 0.1392, 0.6247], ["O", 0.7949, 0.0962, 0.3595], ["Ga", 0.5127, 0.7249, 0.9948], ["O", 0.883, 0.5741, 0.0025], ["Hf", 0.2724, 0.5387, 0.368], ["O", 0.8317, 0.4114, 0.7806], ["Ga", 0.4518, 0.7227, 0.5255], ["O", 0.6018, 0.8324, 0.6126], ["O", 0.4903, 0.7105, 0.8316], ["O", 0.0928, 0.568, 0.5811], ["Ga", 0.8718, 0.8732, 0.2084], ["O", 0.678, 0.4648, 0.9758], ["O", 0.5854, 0.0563, 0.2251], ["Ga", 0.7128, 0.3132, 0.0283], ["O", 0.6948, 0.5979, 0.4497], ["N", 0.9431, 0.7362, 0.157], ["N", 0.5092, 0.967, 0.9729], ["O", 0.2894, 0.3936, 0.2448], ["Ga", 0.1592, 0.4137, 0.0101], ["Ga", 0.0816, 0.4133, 0.514], ["O", 0.7684, 0.8534, 0.3493], ["O", 0.8679, 0.4765, 0.2412], ["O", 0.66, 0.3988, 0.6402], ["Ga", 0.9717, 0.9202, 0.5668], ["Ga", 0.4196, 0.5742, 0.7663], ["O", 0.2616, 0.5828, 0.8202], ["O", 0.1491, 0.2059, 0.0168], ["Ga", 0.6032, 0.9368, 0.0959], ["O", 0.5269, 0.3887, 0.1522], ["Ga", 0.3064, 0.102, 0.7559], ["Hf", 0.021, 0.5877, 0.2235], ["O", 0.3813, 0.1747, 0.1345], ["O", 0.401, 0.1976, 0.3587], ["Ga", 0.3092, 0.2216, 0.0052], ["O", 0.3742, 0.9579, 0.3099], ["Ga", 0.2238, 0.8033, 0.5595], ["O", 0.7405, 0.0243, 0.8606], ["Ga", 0.6014, 0.7126, 0.7101], ["O", 0.4882, 0.3058, 0.5499], ["Ga", 0.9274, 0.4517, 0.8991], ["Ga", 0.0191, 0.1003, 0.3381], ["O", 0.3705, 0.8697, 0.5628], ["O", 0.5848, 0.2538, 0.9601], ["O", 0.9174, 0.1866, 0.7604], ["N", 0.0026, 0.0375, 0.955], ["O", 0.9469, 0.2513, 0.3073], ["Ga", 0.505, 0.5487, 0.2113], ["Ga", 0.1328, 0.6183, 0.7305], ["O", 0.9902, 0.5985, 0.8069], ["O", 0.9043, 0.4134, 0.5089], ["O", 0.6597, 0.6143, 0.213], ["O", 0.9156, 0.7603, 0.6202], ["Ga", 0.9028, 0.3335, 0.1686], ["Ga", 0.6772, 0.7154, 0.3447], ["O", 0.098, 0.4428, 0.3593], ["N", 0.7705, 0.9616, 0.1081], ["O", 0.1398, 0.5739, 0.053], ["Ga", 0.1445, 0.3163, 0.2605], ["Hf", 0.554, 0.1018, 0.867], ["O", 0.3753, 0.6474, 0.2581], ["Ga", 0.9677, 0.7179, 0.9974], ["Ga", 0.7298, 0.9827, 0.4591], ["Ga", 0.293, 0.0673, 0.2248], ["N", 0.1541, 0.1513, 0.2559], ["O", 0.7044, 0.3675, 0.4021], ["O", 0.1548, 0.1574, 0.7777], ["O", 0.8178, 0.9762, 0.5913], ["Hf", 0.5754, 0.4656, 0.5016], ["O", 0.5107, 0.4575, 0.8281], ["O", 0.9838, 0.996, 0.2181], ["Ga", 0.873, 0.7017, 0.7616], ["Ga", 0.3417, 0.2611, 0.5071], ["O", 0.2379, 0.9817, 0.0959], ["Ga", 0.6763, 0.4681, 0.7872], ["Ga", 0.7273, 0.606, 0.058], ["O", 0.087, 0.825, 0.4824], ["O", 0.3207, 0.3837, 0.996], ["O", 0.4548, 0.0356, 0.7307], ["Ga", 0.8228, 0.5004, 0.3989], ["O", 0.7538, 0.2502, 0.1685], ["N", 0.5819, 0.0574, 0.4949], ["O", 0.6758, 0.7342, 0.9876], ["O", 0.1625, 0.776, 0.7074], ["O", 0.2988, 0.6678, 0.496], ["O", 0.0256, 0.067, 0.4905], ["O", 0.5261, 0.8084, 0.1514], ["O", 0.7931, 0.2136, 0.567], ["Ga", 0.798, 0.0858, 0.7198], ["Ga", 0.0342, 0.1976, 0.8855], ["Ga", 0.497, 0.0617, 0.3605], ["O", 0.3872, 0.1794, 0.8729], ["Ga", 0.6233, 0.2312, 0.5937], ["O", 0.5282, 0.7735, 0.3905], ["O", 0.9266, 0.6317, 0.3838], ["O", 0.0618, 0.3915, 0.145], ["O", 0.051, 0.9823, 0.6874], ["N", 0.501, 0.6013, 0.6204], ["O", 0.2733, 0.1403, 0.5908], ["O", 0.877, 0.3221, 0.0034], ["Ga", 0.4918, 0.4236, 0.9874], ["Ga", 0.8876, 0.3189, 0.6543], ["O", 0.9045, 0.8195, 0.8791], ["O", 0.4647, 0.485, 0.3703], ["Ga", 0.2338, 0.6711, 0.9688], ["Ga", 0.0075, 0.6807, 0.504], ["Ga", 0.8477, 0.9699, 0.9587], ["Ga", 0.7422, 0.0972, 0.2097], ["Ga", 0.4213, 0.301, 0.2339], ["Ga", 0.5026, 0.9583, 0.6009], ["O", 0.113, 0.7737, 0.9403], ["O", 0.4757, 0.5765, 0.0515]]}, "run_times": ["r²SCAN and HSE06 on the channel's crystal in our DFT code (8 atoms): 44 s on 16 vCPUs (Intel Xeon).", "melt, quench and vibrations of the glass with PET-MAD, 6 runs (124 atoms): 2,053 to 2,212 s each on 4 vCPUs (AMD EPYC).", "r²SCAN relaxation of the glass in our DFT code, 6 runs (124 atoms): 261 to 579 s each on 16 vCPUs (AMD EPYC, Intel Xeon).", "levels of the glass in our DFT code, once with HSE06 and twice with dielectric-dependent PBE0, 6 runs (124 atoms): 468 to 826 s each on 16 vCPUs (AMD EPYC, Intel Xeon).", "melt and quench of the insulator on the channel with PET-MAD, 10 runs (252 atoms): 632 to 1,482 s each on 16 vCPUs (AMD EPYC, Intel Xeon).", "r²SCAN relaxation of the stack in our DFT code, 10 runs (252 atoms): 307 to 1,088 s each on 16 vCPUs (AMD EPYC, Intel Xeon)."]}